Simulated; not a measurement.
{"material": "Al0.67Sc0.33N with Ti on 2.08% of the cation sites and C on 2.08% of the anion sites, stress-free", "series": ["Wurtzites with 1 Ti on cation sites and 1 C on anion sites, in a cell of 48 formula units, stress-free: the host changes", "Al0.67Sc0.33N with 1 X on cation sites and 1 C on anion sites, in a cell of 48 formula units, stress-free: the element X changes", "Al0.67Sc0.33N with n Ti on cation sites and n C on anion sites, in a cell of 48 formula units, stress-free: the number n changes"], "method": "Plane-wave PAW DFT in our DFT code, with static nuclei, in a neutral periodic cell of 48 formula units, Al31Sc16TiCN47. Structures were searched with the learned potential PET-MAD, which also proposed the steps, and relaxed on r²SCAN+rVV10's forces at the k-point (¼, ¼, ¼). Values in r²SCAN, PBEsol and LDA are each relaxed again in that functional, on its own lattice, and HSE06's are single points on the r²SCAN+rVV10 structures. Energies, gaps and charges are taken on four k-points that include Γ, after a search for lower electronic states, which also tries spin in the main method, and in the others if the gap is narrow. A gap is between the last filled and the first empty level there, a defect's included. The smooth cutoff is centred at 570 eV, or 510 eV in HSE06. The cell's size and c/a are free, and it keeps its hexagonal shape. The cations are in one fixed quasi-random arrangement. Coordinations are Hoppe's effective ones, with their weighted bond lengths. The dopants' and vacancies' sites aren't searched again in the reversed state, so it can differ in energy. Uniform reversal is a climbing elastic band on which the columns of atoms along c are held in step. The atoms are otherwise free. A barrier is its top over the starting state. That top wasn't tested for a second unstable direction, so a lower way may lie beside it. The polarisation is half the charge that a reversal moves along c, by Berry phases. Those phases, and the images' and the reversed state's energies, are at (¼, ¼, ¼). The steepest slope is the field along c at which the band's own path would run downhill throughout. Nothing is relaxed in a field, so it only estimates the intrinsic coercive field. Real films switch by nuclei and moving walls, at lower fields. The free path holds no atoms, and its barrier depends on the cell's size. It was searched with PET-MAD, on which its way between the saddles rests. The other methods have only the saddle that is highest in the main one.", "known_errors": ["The checks against measurements give mean differences, for r²SCAN+rVV10 unless another method is named. Our marks were set beforehand. A value's is in brackets, and changes between compositions or stresses have to be within 50% of their size, with 80% going the right way.", "The polarisation, against the remanent one of AlScN, AlBN, AlYN, AlGdN, GaScN and ZnMgO films: 7% off on 15 values (mark 10%); the changes are 37% off; 6 of 6 go the right way. This met our marks.", "The steepest slope of a uniform reversal's energy against its polarisation, in stress-free cells, against alloy films' coercive fields: 4.0 times as large on 9 values (mark 50%). This missed our marks. In clamped AlScN it's 6 times. Films switch by nuclei and moving walls.", "That slope's relative changes, against those of coercive fields: the changes are 39% off; 12 of 14 go the right way. This met our marks.", "Barriers have no measured values. Other dopants weren't checked, nor the effects of vacancies.", "VASP's r²SCAN+rVV10 differs by 1% on 6 barriers (of 228 meV per formula unit on average).", "In undoped crystals, on 24 barriers (of 409 meV per formula unit on average), the differences from the RPA are 3% for r²SCAN+rVV10, 4% for r²SCAN, 8% for PBEsol, 4% for LDA and 2% for HSE06.", "The free path is searched twice, the second time harder, and the lower sound one is kept. ", "Our DFT code warns that the Berry phases' mesh is coarse, but 2×2×4 k-points changed 7 polarisations by 0.2% at most.", "Another quasi-random arrangement of the dopants changed 12 uniform barriers by 4% on average, and 19 meV per formula unit at most."], "starting_state": {"r²SCAN+rVV10": {"a_A": 3.273, "c_A": 4.981, "c_over_a": 1.522, "mean_u": 0.3972, "least_and_most_buckling_of_a_column_A": [0.3, 0.61], "volume_per_cation_site_A3": 23.1, "by_element": {"Al": {"coordination": 4.0, "bond_A": 1.909, "bader_charge_e": 2.49}, "Sc": {"coordination": 4.0, "bond_A": 2.079, "bader_charge_e": 1.88}, "Ti": {"coordination": 4.0, "bond_A": 1.939, "bader_charge_e": 1.91}, "N": {"coordination": 3.8, "bond_A": 1.947, "bader_charge_e": -2.28}, "C": {"coordination": 3.6, "bond_A": 2.022, "bader_charge_e": -2.21}}}, "gap_eV": {"r²SCAN+rVV10": 3.14, "HSE06": 3.92}}, "uniform_reversal": {"by the layered hexagonal structure": {"motion": "Each buckled layer flattens, and buckles the other way.", "barrier_meV_per_formula_unit": {"r²SCAN+rVV10": 75.8, "r²SCAN": 85.1, "PBEsol": 46.8, "LDA": 39.9, "HSE06": 74.9}, "polarisation_uC_per_cm2": {"r²SCAN+rVV10": 108.1, "r²SCAN": 109.2, "PBEsol": 105.6, "LDA": 105.5}, "steepest_slope_as_a_field_there_and_back_MV_per_cm": {"r²SCAN+rVV10": [11.9, 11.5], "r²SCAN": [13.0, 12.6], "PBEsol": [8.3, 7.9], "LDA": [7.6, 7.3]}, "reversed_state's_energy_meV_per_formula_unit": {"r²SCAN+rVV10": 1.9, "r²SCAN": 2.0, "PBEsol": 1.9, "LDA": 1.9}, "r²SCAN+rVV10": {"anions'_mean_travel_against_the_cations_A": 1.025, "effective_charge_of_an_anion_over_that_travel_e": -3.04, "images": {"charge_switched_uC_per_cm2": [0.0, 7.5, 17.1, 30.0, 48.2, 72.8, 109.7, 142.8, 168.0, 186.7, 199.3, 208.8, 216.3], "energy_meV_per_formula_unit": [0.0, 5.5, 20.3, 42.4, 65.1, 75.4, 70.1, 75.3, 65.1, 42.3, 21.8, 7.3, 1.9], "largest_force_left_eV_per_A": 0.06}}, "top": {"r²SCAN+rVV10": {"a_A": 3.408, "c_A": 4.392, "c_over_a": 1.289, "mean_u": 0.4694, "least_and_most_buckling_of_a_column_A": [0.08, 0.16], "volume_per_cation_site_A3": 22.09, "by_element": {"Al": {"coordination": 4.2, "bond_A": 1.952, "bader_charge_e": 2.51}, "Sc": {"coordination": 4.7, "bond_A": 2.109, "bader_charge_e": 1.88}, "Ti": {"coordination": 4.1, "bond_A": 1.976, "bader_charge_e": 1.94}, "N": {"coordination": 4.2, "bond_A": 1.994, "bader_charge_e": -2.29}, "C": {"coordination": 4.4, "bond_A": 2.062, "bader_charge_e": -2.2}}}, "gap_eV": {"r²SCAN+rVV10": 1.74, "HSE06": 2.52}}}}, "lowest_free_path_found": {"search": "PET-MAD relaxed 10 paths, towards 1 reversed state. The one that was kept, by its r²SCAN+rVV10 top, began as the route by the layered hexagonal structure, taken by single columns. It has 21 high summits in PET-MAD, of which r²SCAN+rVV10 refined 1.", "barrier_meV_per_formula_unit": {"r²SCAN+rVV10": 60.1, "r²SCAN": 57.7, "HSE06": 56.1}, "r²SCAN+rVV10": {"barrier_eV_per_cell": 2.88, "barrier_over_the_lowest_uniform_one": 0.79, "columns_at_the_top": {"under a fifth of the way": 9, "on their way": 2, "over four fifths of the way": 13}}, "top": {"r²SCAN+rVV10": {"a_A": 3.294, "c_A": 4.97, "c_over_a": 1.509, "mean_u": 0.518, "least_and_most_buckling_of_a_column_A": [-0.62, 0.58], "volume_per_cation_site_A3": 23.34, "by_element": {"Al": {"coordination": 3.9, "bond_A": 1.901, "bader_charge_e": 2.49}, "Sc": {"coordination": 4.0, "bond_A": 2.09, "bader_charge_e": 1.89}, "Ti": {"coordination": 4.0, "bond_A": 1.938, "bader_charge_e": 1.93}, "N": {"coordination": 3.7, "bond_A": 1.942, "bader_charge_e": -2.28}, "C": {"coordination": 3.5, "bond_A": 2.038, "bader_charge_e": -2.23}}}, "gap_eV": {"r²SCAN+rVV10": 2.98, "HSE06": 3.8}}}, "changes": {"from": "AlN with Sc on 33.3% of the cation sites, stress-free", "the barrier to uniform reversal by the layered hexagonal structure, in meV per formula unit": {"r²SCAN+rVV10": -6.0, "r²SCAN": -6.1, "PBEsol": -5.9, "LDA": -6.1, "HSE06": -5.4, "methods_agree_on_the_sign": "yes"}, "the barrier on the lowest free path found, in meV per formula unit": {"r²SCAN+rVV10": 0.1, "r²SCAN": -0.4, "PBEsol": -0.3, "HSE06": -0.8, "methods_agree_on_the_sign": "too close to tell among these, but there is no value in LDA"}, "the polarisation that reverses by the layered hexagonal structure, in μC/cm²": {"r²SCAN+rVV10": -2.4, "r²SCAN": -2.1, "PBEsol": -2.8, "LDA": -3.1, "methods_agree_on_the_sign": "yes"}}, "r²SCAN+rVV10_structure_at_the_top_by_the_layered_hexagonal_structure": {"cell_A": [[10.225, 0.0, 0.0], [0.0, 11.807, 0.0], [0.0, 0.0, 8.784]], "fractional_positions": {"Al": "0.9985 0.0115 0.9818; 0.1621 0.2461 0.9821; 0.9968 0.1628 0.2361; 0.9952 0.0075 0.4841; 0.1562 0.2501 0.4826; 0.9944 0.1699 0.7296; 0.1609 0.4130 0.7333; 0.1587 0.9256 0.2359; 0.9915 0.4960 0.4893; 0.9939 0.6673 0.7291; 0.1585 0.9237 0.7305; 0.3319 0.1675 0.2387; 0.5045 0.4095 0.2414; 0.5076 0.2470 0.4833; 0.3382 0.4949 0.9857; 0.5045 0.7461 0.9760; 0.5069 0.9187 0.2385; 0.5111 0.7505 0.4899; 0.5069 0.9134 0.7280; 0.8338 0.2464 0.9804; 0.6698 0.1610 0.2412; 0.6719 0.9985 0.4875; 0.8328 0.2476 0.4854; 0.6733 0.1644 0.7263; 0.8307 0.4126 0.7323; 0.6634 0.4986 0.9816; 0.8373 0.9238 0.2412; 0.6735 0.5005 0.4848; 0.8299 0.7530 0.4901; 0.6729 0.6665 0.7337; 0.8388 0.9229 0.7243", "Sc": "0.1635 0.4095 0.2255; 0.9963 0.4969 0.9689; 0.1631 0.7571 0.9790; 0.1600 0.7557 0.4814; 0.3340 0.9978 0.9816; 0.5039 0.2508 0.9846; 0.3368 0.9989 0.4784; 0.3286 0.1698 0.7244; 0.5073 0.4167 0.7246; 0.3418 0.6677 0.2289; 0.3315 0.4934 0.4762; 0.3359 0.6670 0.7308; 0.6709 0.0000 0.9770; 0.8272 0.4083 0.2299; 0.8315 0.7590 0.9718; 0.6676 0.6675 0.2300", "Ti": "0.9933 0.6698 0.2357", "N": "0.9964 0.0048 0.2188; 0.1624 0.2339 0.2175; 0.9947 0.1682 0.4670; 0.1482 0.4112 0.4676; 0.9984 0.0081 0.7120; 0.1494 0.2544 0.7124; 0.9978 0.1721 0.9638; 0.1761 0.4087 0.9641; 0.9939 0.5061 0.2147; 0.9826 0.6588 0.4718; 0.1531 0.9300 0.4676; 0.9967 0.4990 0.7165; 0.1524 0.7577 0.7189; 0.9950 0.6664 0.9602; 0.1526 0.9310 0.9624; 0.3380 0.0018 0.2238; 0.5040 0.2443 0.2284; 0.3311 0.1806 0.4662; 0.5163 0.4102 0.4676; 0.3348 0.9886 0.7169; 0.5133 0.2419 0.7099; 0.3237 0.1723 0.9681; 0.5020 0.4240 0.9674; 0.3445 0.4876 0.2181; 0.5059 0.7637 0.2121; 0.3470 0.6727 0.4711; 0.5167 0.9107 0.4711; 0.3216 0.4911 0.7159; 0.5165 0.7520 0.7172; 0.3439 0.6591 0.9691; 0.5037 0.9036 0.9588; 0.6698 0.9999 0.2251; 0.8325 0.2342 0.2175; 0.6707 0.1626 0.4702; 0.8319 0.4121 0.4730; 0.6707 0.0002 0.7111; 0.8326 0.2494 0.7129; 0.6780 0.1701 0.9611; 0.8188 0.4074 0.9607; 0.6561 0.4937 0.2168; 0.8386 0.7648 0.2203; 0.6712 0.6659 0.4723; 0.8363 0.9184 0.4729; 0.6818 0.5071 0.7133; 0.8332 0.7553 0.7136; 0.6612 0.6590 0.9620; 0.8479 0.9291 0.9573", "C": "0.1541 0.7561 0.2224"}}, "notes_on_the_results": {"doubts": ["In LDA no saddle was found near the free path's top, so it has no value there."]}, "run_times": ["one route's r²SCAN+rVV10 relaxations and elastic bands in our DFT code, with starts and steps from PET-MAD (96 atoms): 566 s on 8 vCPUs (Intel Xeon).", "a search for paths with PET-MAD, and its r²SCAN+rVV10 saddles in our DFT code, 2 runs (96 atoms): 2,737 to 5,269 s each on 16 vCPUs (AMD EPYC).", "r²SCAN+rVV10 single points in our DFT code, with a search for lower electronic states and Bader charges (96 atoms): 638 s on 8 vCPUs (AMD EPYC).", "the phases, bands and saddle relaxed again in r²SCAN, in our DFT code, with steps from PET-MAD (96 atoms): 894 s on 8 vCPUs (Intel Xeon).", "r²SCAN single points in our DFT code, with a search for lower electronic states (96 atoms): 421 s on 8 vCPUs (Intel Xeon).", "the phases, bands and saddle relaxed again in PBEsol, in our DFT code, with steps from PET-MAD (96 atoms): 1,698 s on 8 vCPUs (Intel Xeon).", "PBEsol single points in our DFT code, with a search for lower electronic states (96 atoms): 70 s on 8 vCPUs (AMD EPYC 9755).", "the phases, bands and saddle relaxed again in LDA, in our DFT code, with steps from PET-MAD (96 atoms): 612 s on 8 vCPUs (Intel Xeon).", "LDA single points in our DFT code, with a search for lower electronic states (96 atoms): 40 s on 8 vCPUs (AMD EPYC).", "HSE06 single points in our DFT code, with a search for lower electronic states (96 atoms): 57 s on one H100.", "r²SCAN+rVV10 single points in our DFT code, with a search for lower electronic states and Berry phases (96 atoms): 762 s on 8 vCPUs (Intel Xeon).", "r²SCAN single points in our DFT code, with a search for lower electronic states and Berry phases (96 atoms): 399 s on 8 vCPUs (AMD EPYC).", "PBEsol single points in our DFT code, with a search for lower electronic states and Berry phases (96 atoms): 105 s on 8 vCPUs (AMD EPYC 9755).", "LDA single points in our DFT code, with a search for lower electronic states and Berry phases (96 atoms): 70 s on 8 vCPUs (AMD EPYC)."]}